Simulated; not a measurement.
{"formula": "La2Au3InAl4", "space_group": "P-4m2", "property": "Bader charges", "method": {"name": "r²SCAN, with Bader's analysis of the density", "program": "our DFT code", "known_error": "In our tests on over 100 crystals, our DFT code's and VASP's mean charges of an element differed by 0.01 e in the median, and by about 0.3 e at most, in perchlorates, where our DFT code's match a calculation with all the electrons."}, "notes": ["Sites are numbered by element in the order of the structure's list, and are given only where an element's atoms differ by 0.05 e or more.", "A Bader charge is not an oxidation state: in a salt it's usually smaller, and in an alloy it also counts how the atoms share the space.", "Our own script averages the atoms' charges, and gives any maximum of the density on a bond between two like atoms of a non-metal or metalloid to those atoms.", "Electrons between the atoms, as in an electride, count as an atom's unless the density has a maximum there.", "The values leave out spin–orbit coupling."], "values": {"mean_charges_e": {"La": 1.54, "Au": -2.62, "In": -0.74, "Al": 1.38}, "charges_of_unlike_sites_e": {"Au1": -1.87, "Au2": -3.0, "Al1": 1.62, "Al2": 1.61, "Al3": 1.16}, "mean_basin_volumes_Å3": {"La": 22.9, "Au": 33.4, "In": 25.8, "Al": 10.4}}, "structure": {"cell": {"a": 4.444, "c": 10.8}, "sites": [["La", "2g", 0, 0.5, 0.2552], ["Au", "1a", 0, 0, 0], ["Au", "2g", 0, 0.5, 0.6236], ["In", "1b", 0.5, 0.5, 0], ["Al", "1c", 0.5, 0.5, 0.5], ["Al", "1d", 0, 0, 0.5], ["Al", "2g", 0, 0.5, 0.855]], "relaxed_in": "r²SCAN", "starting_structure": "a calculated one from the Alexandria database"}, "ground_state": {"method": "r²SCAN", "program": "our DFT code", "energy_above_hull_meV_per_atom": 0, "magnetic_order": "none"}, "run_times": {"this_property": ["Our DFT code, r²SCAN single point with Bader charges (10 atoms, 384 k-points): 34 s on 4 vCPUs (AMD EPYC)."]}}